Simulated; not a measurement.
{"formula": "La2Os2Ge2C", "space_group": "C2/m", "property": "Mössbauer parameters", "of": {"nucleus": "189Os"}, "method": {"name": "r²SCAN", "program": "dft", "known_error": "These runs use's own PAW data, which differ from the ground state's."}, "notes": ["The parameters are for atoms at rest. Velocities are for the γ ray of 36.2 keV. The coupling is eQVzz, for the ground level's tabulated quadrupole moment Q of +860 mb (Stone, IAEA, INDC(NDS)-0833, 2021).", "The isomer shift is against a source of ¹⁸⁹Ir, from the density at the nucleus by a straight line that is fitted to the measured shifts of 5 sites. So few sites, none of them in an alloy, make the known error itself unsure, and three of them are complex ions, which we calculated in salts of our own choice. We haven't compared this nucleus's calculated couplings with measured ones.", "Spin–orbit coupling is left out, which can move the gradients at and beside Os. In our tests it moved some heavy elements' by next to nothing, and Bi's in Bi₂Se₃ by over half."], "values": {"sites": {"Os": {"isomer_shift_mm_per_s": -0.28, "quadrupole_coupling_mm_per_s": -9.46, "Vzz_1e21_V_per_m2": -13.3, "asymmetry": 0.41, "Vzz_axis": "towards a neighbouring C"}}}, "structure": {"cell": {"a": 11.415, "b": 4.222, "c": 7.243, "beta": 127.49}, "sites": [["La", "4i", 0.4406, 0, 0.7007], ["Os", "4i", 0.1925, 0, 0.0844], ["Ge", "4i", 0.1736, 0, 0.7236], ["C", "2a", 0, 0, 0]], "relaxed_in": "r²SCAN", "starting_structure": "a calculated one from the Alexandria database"}, "ground_state": {"method": "r²SCAN", "program": "dft", "energy_above_hull_meV_per_atom": 0, "magnetic_order": "none"}, "notes_on_the_results": {"notes": ["By Löwdin's projections in the DFT code, Os's d orbitals hold 6.97 electrons, and dxy + dx²−y² − (dxz + dyz)/2 − dz² is +0.23, with z along the axis of Vzz. These counts move charge from anions to cations, so they compare only between sites with like neighbours, and to about 0.03 electron. A positive imbalance makes Vzz more positive, but uneven p orbitals, which aren't counted, often outweigh it."]}, "run_times": {"this_property": ["r²SCAN single point with electric field gradients (7 atoms, 2,880 k-points): 77 s on 16 vCPUs (Intel Xeon).", "r²SCAN single point with electric field gradients on a coarser k-mesh as a check (7 atoms, 1,536 k-points): 1.8 min on 4 vCPUs (Intel Xeon).", "r²SCAN single point (7 atoms, 672 k-points): 19 s on 16 vCPUs (Intel Xeon).", "Together these used 33 vCPU-minutes."]}}